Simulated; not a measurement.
{"step": "(CH3)3CNH2* → CH3C(CH2)(CH3)NH2* + H*", "covered_by": "CH3*, 6 in the cell, or 5.9 a nm²", "face": "Ru(0001)", "about": "Part of a network of reactions for the thermal atomic layer deposition of Ru on itself. The slab was cut from the crystal at rev-vdW-DF2's lattice (a = 2.711, c = 4.276 Å), and is 6.4 Å thick, with its lowest 50% of atoms held. In rev-vdW-DF2's tests of this slab with Cl, CO and an adatom, a finer k-mesh than the energies' moved an energy of adsorption by up to 0.01 eV (0.5%), a wider cell (where the site was the same) by 0.01 eV (0.6%), and more held layers by 0.07 eV (3.3%), where the percentages are of those energies' mean size.", "method": "Plane-wave PAW DFT in our DFT code. rev-vdW-DF2 made the structures and vibrations, from starts that learned potentials proposed, and r²SCAN+rVV10, optB88-vdW and RPBE are single points on those structures. optB88-vdW is close kin to rev-vdW-DF2, so their agreement shows little. RPBE has no dispersion, so it binds large fragments too weakly, to the slab and to each other. A star marks what is adsorbed. Energies are electronic, with no zero-point energy unless they say so. PET-MAD ran with D3 dispersion. The slab is Ru64, with its lowest 32 atoms held, in a cell of 1.02 nm² by 25 Å, with a dipole correction. Its k-mesh is 2×2 shifted for structures and 3×3 shifted for energies, which are extrapolated from a Gaussian smearing of 0.2 eV. Each energy had a search for lower electronic states. rev-vdW-DF2's also tested for a magnet, and the other methods have spin only where it found one. In a bond or a structure the slab's atoms are marked (s) and the layer's (l), and z is from the slab's highest atom under the layer alone. Atoms count as bonded within 1.22 times the sum of their covalent radii plus 0.1 Å, and hollows of different stacking aren't told apart. Wavenumbers are with the slab held still, so by the reduced mass the stretch of a bond to one of its atoms is too low, by up to about half where that atom is much the lighter. The layer is held still too, so the stretch of a heavy atom's bond to one of its light atoms can be several times too low. The layer's copies are spectators, and whatever the equation names is added to them. Every structure has that same count, which stay whole on the slab but are arranged anew, and its energy is taken against the layer alone, as its own search arranged it, which needn't be the lowest way. What is added can squeeze the spectators into the rest of a small cell, which can cost more than on a wide face at this coverage. Only a metal atom that is added, bare or in a complex, may bond to spectators, and not if one of its ligands is their like. Any other bond to one counts as another species, and so as another step. Whether such a layer would form, or last at a process's temperature, isn't tested here. Each reactant and product is at its lowest found, in a cell of its own with the whole layer.", "the_layer_alone_in_rev-vdW-DF2": {"copies_by_their_bonds": {"C to 3 Ru": 4, "C to 2 Ru": 2}}, "search": "The learned potential PET-MAD began 18 scans and 40 guesses with the bonds half made, tried tops in 64 further arrangements of the spectators, and refined the lowest. DFT tried 3 of its lowest paths, and a lower one may exist. Moves between sites, of the spectators too, are taken to be faster than the step.", "known_errors": ["Against 15 barriers of small molecules on Ru, Rh, Ir and NiAl, derived from measurements (three are those of functionals that match molecular beams, one of them RPBE), the mean absolute error was 0.41 eV (46% of the mean size) in rev-vdW-DF2, 0.50 (55%) in r²SCAN+rVV10, 0.35 (39%) in optB88-vdW and 0.16 (18%) in RPBE. On average rev-vdW-DF2 put the 7 from the gas 0.56 eV (77%) too low, the 5 splittings on the surface 0.29 eV (31%) too low and the 3 recombinations 0.28 eV (22%) too high. In rev-vdW-DF2, 29 differences between them of over 0.2 eV (0.87 on average) were 58% off, and 86% had the right sign. So rev-vdW-DF2 missed our pass mark (0.2 eV and 25%, with differences under 50% off and 85% right in sign). RPBE met it. Trends between faces are barely tested. No measured case had a halogen, a precursor or a large ligand, or was on Mo or a silicide.", "That check is of clean faces. Among spectators only two values were checked, water's binding among O on Ru and CO's barrier to burning among O on Rh (with 0.44 of a layer, against the measured 0.5), and the mean absolute error was 0.18 eV (20% of the mean size) in rev-vdW-DF2, 0.33 (37%) in r²SCAN+rVV10, 0.18 (21%) in optB88-vdW and 0.27 (30%) in RPBE. These are too few for a pass.", "A lower arrangement may exist. A fragment that is no step's reactant has seldom had such a start.", "Of 161 random states and tops on covered faces, a search twice as long from another seed found one lower by over 0.1 eV for 29 (18%), by 1.12 eV at most, and only a higher one for 25. It found one for 1 of the 2 that had none.", "In 14 random cases with no spin in the narrower cells, VASP's r²SCAN+rVV10 gave the saddles' heights over their two ends within 0.008 eV of this program's on average (1.0% of their mean size), and 0.04 eV at worst."], "outcome": "The top is a saddle that was converged on DFT's forces, with a negative curvature along its mode. DFT relaxations from its two sides gave the structures before and after it. Those could stop at 0.05 eV/Å, so either may be a shelf and no true minimum.", "top_above_the_reactants_eV": {"covered": {"rev-vdW-DF2": 0.71, "r²SCAN+rVV10": 0.72, "optB88-vdW": 0.74, "RPBE": 1.01, "range": "0.30 eV, 38% of their mean size (0.03 eV without RPBE)"}, "clean": {"rev-vdW-DF2": 0.57, "r²SCAN+rVV10": 0.56, "optB88-vdW": 0.69, "RPBE": 0.85}}, "top_above_the_free_molecule_eV": {"covered": {"rev-vdW-DF2": 0.03, "r²SCAN+rVV10": -0.12, "optB88-vdW": -0.16, "RPBE": 1.68, "range": "1.84 eV, 370% of their mean size (0.19 eV without RPBE)", "signs": "differ, but only by RPBE's"}, "clean": {"rev-vdW-DF2": -0.86, "r²SCAN+rVV10": -1.09, "optB88-vdW": -0.79, "RPBE": 0.54}}, "rise_of_the_top_from_the_clean_face_eV": {"rev-vdW-DF2": 0.89, "r²SCAN+rVV10": 0.97, "optB88-vdW": 0.64, "RPBE": 1.14, "range": "0.50 eV, 55% of their mean size (0.33 eV without RPBE)", "signs": "agree"}, "rates": {"about": "By transition-state theory, at kT/h over the highest in free energy of the top and the two sides, with no tunnelling, diffusion or count of equivalent paths. Where two fragments meet, a constant is per site, and is to be multiplied by both coverages. The adsorbate's atoms vibrate harmonically on a rigid slab, with imaginary modes and those under 50 cm⁻¹ raised to that, which understates the entropy of what is loosely bound. They leave out the layer's own vibrations and the entropy of its arrangements. The products apart have no energy here, so no rise to them is counted.", "°C": [200, 300, 400], "forward": {"rev-vdW-DF2_zero_point_change_to_the_top_eV": -0.17, "rev-vdW-DF2_prefactor_over_the_top_at_300_°C_per_s": "2.2e+12", "log10_rate_constant_per_s": {"rev-vdW-DF2": [6.6, 7.6, 8.4], "r²SCAN+rVV10": [6.5, 7.6, 8.3], "optB88-vdW": [6.3, 7.4, 8.2], "RPBE": [3.4, 5.0, 6.1], "range": [3.2, 2.6, 2.3], "range_without_RPBE": [0.3, 0.2, 0.2]}}, "from_the_gas": {"about": "Of an ideal gas that is trapped at every collision, and then either leaves or takes this step, on 15 sites a nm². It assumes a free way to where the path begins, which may be a ready hole in the layer, so the real chance may be orders of magnitude lower.", "collisions_per_site_and_s_at_10_Pa": [9400.0, 8600.0, 7900.0], "log10_chance_per_collision_if_the_way_in_is_free": {"rev-vdW-DF2": [-5.1, -5.1, -5.1], "r²SCAN+rVV10": [-3.5, -3.8, -4.0], "optB88-vdW": [-3.2, -3.5, -3.7], "RPBE": [-22.7, -19.6, -17.4], "range": [19.5, 16.1, 13.7], "range_without_RPBE": [1.9, 1.6, 1.4]}}}, "in_rev-vdW-DF2": {"apart": {"(CH3)3CNH2*": "N to 1 Ru", "H*": "H to 3 Ru"}, "along_the_path": {"before": {"eV_against_the_top_on_the_structures_mesh": -0.66, "parting_C6–H8_Å": 1.11, "bonded": "N to 1 Ru"}, "top": {"eV_against_the_top_on_the_structures_mesh": 0.0, "parting_C6–H8_Å": 1.54, "bonded": "C to 1 Ru; H to 1 Ru; N to 1 Ru"}, "after": {"eV_against_the_top_on_the_structures_mesh": -0.58, "parting_C6–H8_Å": 2.43, "bonded": "C to 1 Ru; H to 3 Ru; N to 1 Ru"}}, "at_the_top": {"bonds_to_the_slab_Å": {"C6–Ru(s)": [2.3], "H8–Ru(s)": [1.68], "N14–Ru(s)": [2.21]}, "own_bonds_Å": {"C1–C5": 1.54, "C5–C6": 1.53, "C5–C10": 1.52, "C5–N14": 1.5}, "bader_charge_e": -0.05, "bader_charges_e": {"C1": 0.01, "C5": 0.32, "C6": -0.16, "C10": 0.01, "N14": -0.96}, "work_function_eV": {"the_layer_alone": 3.84, "with_it": 3.51}, "wavenumbers_cm-1": "993i 75 112 140 169 208 238 254 303 347 379 397 418 500 556 572 737 759 893 906 932 968 1005 1057 1076 1101 1168 1221 1302 1345 1363 1394 1401 1426 1440 1447 1560 1792 2844 2924 2962 2969 2991 3006 3011 3016 3307 3372", "to_the_nearest_spectators_Å": ["H16–H(l) 2.04", "H7–H(l) 2.05", "H7–H(l) 2.06"], "structure_Å": "C1 0.00 0.00 4.37; H2 0.68 -0.57 5.01; H3 -0.29 0.91 4.91; H4 -0.90 -0.61 4.20; C5 0.69 0.35 3.04; C6 1.08 -0.94 2.31; H7 0.23 -1.63 2.30; H8 2.12 -0.44 1.30; H9 1.88 -1.43 2.88; C10 1.89 1.24 3.30; H11 2.39 1.52 2.34; H12 1.61 2.17 3.81; H13 2.63 0.71 3.92; N14 -0.29 1.13 2.19; H15 -1.22 0.71 2.27; H16 -0.38 2.07 2.58; Ru(s) 1.21 -1.05 0.02; Ru(s) -0.13 1.28 -0.01; H(l) -1.07 3.93 2.10; H(l) 0.45 -3.66 2.10; H(l) -1.78 -1.39 1.94"}}, "notes": ["In RPBE the reactant lies above the free molecule at this structure, so barriers and rates from that state mean little there."], "doubts": ["The barrier to getting through the layer from the gas has no estimate here, and may be what limits this step."], "run_times": ["a search for a fragment's layers with the learned potential PET-MAD (120 atoms): 2,572 s on 16 vCPUs (AMD EPYC).", "anneals by molecular dynamics, and relaxations with a learned potential, and not DFT (88 atoms): 100 s on one shared H100.", "relaxations with a learned potential, and not DFT (88 atoms): 2 s on one shared H100.", "rev-vdW-DF2 relaxation of a slab in our DFT code, 4 runs (88 atoms): 51 to 123 s each on 16 vCPUs (AMD EPYC).", "rev-vdW-DF2 single point on a slab in our DFT code, with a search for lower electronic states, 4 runs (88 to 104 atoms): 25 to 416 s each on 16 vCPUs (AMD EPYC).", "a search for a fragment's poses with the learned potential PET-MAD (80 atoms): 494 s on 16 vCPUs (AMD EPYC).", "a search for a step's saddles with the learned potential PET-MAD, 2 runs (80 to 104 atoms): 447 to 965 s each on 16 vCPUs (AMD EPYC, Intel Xeon).", "a search for a fragment's poses among spectators with the learned potential PET-MAD (104 atoms): 357 s on 16 vCPUs (AMD EPYC).", "rev-vdW-DF2 search for a saddle and its ends in our DFT code, with the learned potential PET-MAD choosing the steps (104 atoms): 1,358 s on 16 vCPUs (Intel Xeon).", "r²SCAN+rVV10 single point on a slab in our DFT code, with a search for lower electronic states, 2 runs (88 to 104 atoms): 154 to 241 s each on 16 vCPUs (AMD EPYC).", "optB88-vdW single point on a slab in our DFT code, with a search for lower electronic states, 2 runs (88 to 104 atoms): 70 to 91 s each on 16 vCPUs (AMD EPYC, Intel Xeon).", "RPBE single point on a slab in our DFT code, with a search for lower electronic states, 2 runs (88 to 104 atoms): 59 to 79 s each on 16 vCPUs (AMD EPYC).", "rev-vdW-DF2 force constants of an adsorbate by finite differences in our DFT code, 3 runs (104 atoms): 954 to 1,232 s each on 16 vCPUs (Intel Xeon)."]}